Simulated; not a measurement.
{"formula": "Cs2Hg6S7", "space_group": "P4_2nm", "property": "relaxed structure and ground state", "method": {"name": "r²SCANh", "program": "dft", "in_general": "The crystal is relaxed with density functional theory in a plane-wave PAW code, using r²SCANh, a hybrid of r²SCAN with a tenth of exact exchange, with spin. DFT starts from a learned potential's guess (PET-MAD or PET-OMat) where that lies near the starting structure, and from the starting structure too where the guess goes far. A few collinear magnetic orders are tried wherever a moment survives, and the relaxation keeps the starting symmetry unless such an order lowers it. All this is at 0 K, for perfectly ordered crystals, without zero-point energy, spin–orbit coupling, a Hubbard U or long-range dispersion forces. Here r²SCAN relaxes each crystal first and searches its magnetic orders. r²SCANh then relaxes it again on a coarser k-mesh, and its energy is corrected to the usual mesh by the change that r²SCAN shows between the two. That leaves an error of about 2 meV per atom in an insulator, and up to 20 in a metal. Where both functionals give a crystal no moments and a gap of over 0.15 eV, and r²SCAN shows that the coarser mesh displaces its structure, that is corrected in the same way."}, "values": {"volume_Å3_per_atom": 27.93, "density_g_per_cm3": 6.71, "formation_energy_eV_per_atom": -0.557, "band_gap_eV": 1.45, "least_direct_gap_eV": 1.45, "magnetic_order": "none"}, "structure": {"cell": {"a": 14.12, "c": 4.203}, "sites": [["Cs", "4c", 0.1701, 0.1701, 0], ["Hg", "4c", 0.4022, 0.4022, 0.109], ["Hg", "8d", 0.073, 0.6534, 0.0082], ["S", "2a", 0, 0, 0.2894], ["S", "4c", 0.3172, 0.3172, 0.4975], ["S", "8d", 0.0221, 0.309, 0.5075]], "relaxed_in": "r²SCANh", "starting_structure": "a measured one from the Crystallography Open Database", "before_relaxation": {"space_group": "P4_2nm", "cell": {"a": 14.063, "c": 4.189}, "sites": [["Cs", "4c", 0.1689, 0.1689, 0], ["Hg", "4c", 0.4008, 0.4008, 0.1013], ["Hg", "8d", 0.0741, 0.6525, 0.0085], ["S", "2a", 0, 0, 0.2851], ["S", "4c", 0.3172, 0.3172, 0.5038], ["S", "8d", 0.0207, 0.308, 0.5071]]}}, "measured": ["Measured at 215 K: a = 14.063 Å and c = 4.189 Å (Bugaris and Ibers, Acta Crystallographica E, 2008; COD 2219453). The relaxed volume is 1.1% larger. In the measured cell, the relaxed fractional coordinates put every atom within 0.05 Å of its measured place."], "notes_on_the_results": {"notes": ["Relaxed Cs₂Hg₆S₇: space group P4_2nm, 30 atoms in the primitive cell, 27.93 Å³ per atom, 6.71 g/cm³", "Neighbours: Cs has 7 S at 3.54 to 3.62 Å. Hg1 has 3 S (1 at 2.36, 1 at 2.37 and 1 at 3.08 Å, the nearest two 171° apart) [HgS₃, flat, with angles of 89, 100 and 171°; 3 more S at 3.46 Å]. Hg2 has 4 S (1 at 2.49, 2 at 2.55 and 1 at 2.79 Å) [HgS₄, with angles of 96 to 121°]. S1 has 2 Hg at 2.37 Å (111° apart) and 2 Cs at 3.61 Å. S2 has 4 Hg (1 at 2.36, 2 at 2.79 and 1 at 3.08 Å) and 2 Cs at 3.61 and 3.62 Å. S3 has 3 Hg (1 at 2.49 and 2 at 2.55 Å) and 2 Cs at 3.54 and 3.57 Å. The shortest Hg–Hg distance is 3.90 Å.", "Formation energy: −0.557 eV per atom, from bcc Cs (space group Im-3m), bcc Hg (space group Im-3m; r²SCANh puts this form 12 meV per atom lower than α-Hg) and orthorhombic S₈ (space group Fddd).", "Magnetism: no moments.", "r²SCAN had relaxed the crystal to 28.07 Å³ per atom.", "Band gap (r²SCANh): 1.45 eV, direct, at Γ. On this structure r²SCAN's gap is 0.94 eV, and direct."]}, "run_times": {"this_calculation": ["r²SCAN single point, 4 runs (30 atoms): from 21 s (12 k-points) to 53 s (12 k-points, spin-polarised) on 4 vCPUs (AMD EPYC), summing to 2.8 min.", "r²SCAN single point (30 atoms, 81 k-points): 56 s on 16 vCPUs (Intel Xeon).", "r²SCAN relaxation (30 atoms, 20 k-points, 5 steps): 33 s on 16 vCPUs (Intel Xeon).", "r²SCANh relaxation (30 atoms, 12 k-points, 6 steps): 2.1 min on 32 vCPUs (Intel Xeon).", "r²SCAN single point with band energies, 2 runs (30 atoms, 32 k-points): 16 s (bands at 3 k-points) and 40 s (bands at 45 k-points) on 16 vCPUs (AMD EPYC).", "r²SCANh single point (30 atoms, 12 k-points): 40 s on 32 vCPUs (Intel Xeon).", "Together these used 2.3 vCPU-hours."]}}